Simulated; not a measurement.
{"material": "amorphous As₃₆Ga₁₉Se₄₅", "nominal_atomic_percent": {"As": 36.0, "Ga": 19.0, "Se": 45.0}, "how_its_cells_were_made": "A learned potential (a NEP) cooled 6 melts of about 100 atoms (starting temperature 1200 K) at 0.7 K/ps, under 0.3 GPa, and another, PET-MAD, annealed them. VASP, in r²SCAN+rVV10 without spin, then relaxed each glass's atoms and volume at 0 K. The melts were cooled under a load, which was chosen to bring six trial glasses near their measured densities. So fast a quench leaves more disorder than a real glass has, and the composition may really crystallise or unmix.", "cells": 6, "density": {"method": "The volume that VASP's r²SCAN+rVV10 gave after the learned potential's quench.", "known_error": "It was about 4% under the measured density in 32 chalcogenide glasses and films.", "g_per_cm3": 4.67}, "thermal_conductivity": {"method": "Calculated by the harmonic theory of Allen and Feldman, in r²SCAN+rVV10 without spin, by our plane-wave PAW DFT code. That relaxed each cell's atoms again at its volume, to 0.003 eV/Å, and found its force constants by perturbation theory, at 420 eV and Γ. They were interpolated to 4×4×4 wavevectors, with the long-ranged forces of the Born charges. Those forces are left out in cells 2 and 3, where the filled and empty levels at that k-point, which may be a defect's, lie within 0.5 eV, and the levels there are smeared by 0.05 eV. A mode's diffusivity sums its couplings to the others by the heat flux, and we gave that sum's delta function a Gaussian's standard deviation of 0.44 to 0.48 meV, which is four spacings of the lower half of the modes. The modes have Bose–Einstein statistics, and the structure is frozen at every temperature. Anharmonicity, the long free paths of sound waves, any electrons' heat and a film's interfaces are left out.", "known_error": "It usually reads low, and it failed its check on changes. For about 35 chalcogenide glasses and films at room temperature, it gave a median of about 0.75 of the measured value, and 0.6 to 1.15 for eight in ten. Most bulk selenides read about 0.7, as did Ge₂Sb₂Te₅, the best-measured film, while one laboratory's films and two Te-rich glasses mostly read high. It followed the changes among bulk Ge–Ga–Se glasses, but among like tellurides it did worse than assuming none. Other temperatures are unchecked, and many such glasses soften or crystallise below 600 K.", "numerical_tests": "In tests on about ten chalcogenide cells, another k-point moved the value at 300 K by up to 4%, and the recommended 500 eV by about 1% at most. Leaving out the Born charges' forces lowered it by 2 to 6%. VASP's force constants, with our own sum, gave 7% more in one cell. Twice the atoms moved GeSe₂'s by −1 ± 3%.", "at_300_k_w_per_m_k": 0.178, "its_standard_error_over_the_cells": 0.006, "by_cell_at_300_k_w_per_m_k": {"1": 0.191, "2": 0.165, "3": 0.171, "4": 0.199, "5": 0.17, "6": 0.173}, "thermal_diffusivity_at_300_k_mm2_per_s": 0.122, "by_temperature_w_per_m_k": {"100 K": 0.156, "150 K": 0.169, "200 K": 0.174, "250 K": 0.177, "300 K": 0.178, "400 K": 0.18, "500 K": 0.18, "600 K": 0.181}}, "minimum_thermal_conductivity": {"method": "Cahill and Pohl's formula, for comparison, with the speeds of sound from Voigt's averages of VASP's r²SCAN+rVV10 elastic constants. For those a learned potential proposed how the ions follow a strain.", "known_error": "It reads high. For about 35 chalcogenides, the value at 300 K was a median 1.3 times the measured one, and 1.1 to 2.1 for eight in ten. Such cells' Young's moduli average about 14% under the measured ones, so the speeds are probably a little low.", "longitudinal_and_transverse_speeds_km_per_s": [2.69, 1.48], "at_300_k_w_per_m_k": 0.34, "at_high_temperature_w_per_m_k": 0.35}, "thermodynamics": {"method": "Our harmonic sums over the same r²SCAN+rVV10 modes of our DFT code, at constant volume.", "known_error": "They weren't checked against measurements. They leave out anharmonicity, expansion, the glass transition and the configurational entropy.", "heat_capacity_j_per_g_k": {"100 K": 0.222, "150 K": 0.27, "200 K": 0.292, "250 K": 0.305, "300 K": 0.312, "400 K": 0.319, "500 K": 0.323, "600 K": 0.325}, "vibrational_entropy_at_300_k_j_per_k_and_mole_of_atoms": 38.8, "zero_point_energy_mev_per_atom": 28.0}, "vibrations": {"method": "Our sums over the same harmonic r²SCAN+rVV10 modes and Allen–Feldman diffusivities of our DFT code, with the cells pooled. A participation ratio is 1 where all atoms share a mode's energy equally.", "known_error": "They weren't checked against measurements. In four cells of various glasses, VASP's wavenumbers agreed within about 5 cm⁻¹ (root mean square). So small a cell describes the lowest band poorly, and overstates a localised mode's participation ratio.", "columns": ["per cent of the modes", "their mean diffusivity in mm²/s", "per cent of the conductivity at 300 K", "their mean participation ratio at Γ", "per cent of the infrared intensity at Γ, by the Born charges of cells 1, 4, 5 and 6"], "by_wavenumber_per_cm": {"0 to 20": [1.3, 0.681, 7.4, 0.29, 0.1], "20 to 40": [6.2, 0.353, 18.9, 0.47, 1.4], "40 to 60": [9.2, 0.246, 19.4, 0.47, 1.7], "60 to 80": [10.7, 0.189, 17.3, 0.48, 2.4], "80 to 100": [10.0, 0.156, 13.3, 0.48, 3.3], "100 to 120": [8.1, 0.121, 8.3, 0.45, 2.8], "120 to 140": [5.0, 0.065, 2.7, 0.3, 1.6], "140 to 160": [3.2, 0.023, 0.6, 0.12, 3.2], "160 to 180": [4.3, 0.028, 1.0, 0.15, 6.3], "180 to 200": [5.6, 0.027, 1.2, 0.17, 7.9], "200 to 220": [7.6, 0.035, 2.1, 0.22, 14.6], "220 to 240": [9.7, 0.043, 3.3, 0.25, 20.6], "240 to 260": [9.2, 0.038, 2.7, 0.22, 14.4], "260 to 280": [5.9, 0.033, 1.5, 0.16, 11.6], "280 to 300": [3.5, 0.018, 0.5, 0.09, 6.4], "300 to 320": [0.7, 0.007, 0.0, 0.04, 1.4]}}, "dielectric_response": {"method": "Perturbation theory in r²SCAN+rVV10 by our DFT code, on one shifted k-point, with the ions' part from the harmonic modes at Γ. One soft mode can dominate that part in a cell, so these are medians over cells 1, 4, 5 and 6.", "known_error": "These weren't checked against measurements, and defect levels in a quenched cell's gap can inflate them. In 99 chalcogenide cells the electronic constant was a median 6% above that of a method in VASP, and the static one 9%. In cells 1, 4 and 6, the program warned that the k-points may be too few for this response.", "electronic_dielectric_constant": 8.81, "static_dielectric_constant": 13.6, "mean_born_charges_e": {"As": 0.69, "Ga": 2.54, "Se": -1.64}}, "run_times": ["r²SCAN+rVV10 relaxation, perturbation theory with a field and Allen–Feldman sums in our DFT code, 4 runs (98 to 102 atoms): 3,240 to 3,680 s each on 16 vCPUs (AMD EPYC).", "r²SCAN+rVV10 relaxation, perturbation theory and Allen–Feldman sums in our DFT code, 2 runs (98 to 102 atoms): 3,002 to 3,328 s each on 16 vCPUs (AMD EPYC)."]}